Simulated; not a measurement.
{"series": "Core levels of the products of the adsorption of the compounds MF3 on bare Ru(0001)", "what_changes": "the central atom M", "about": "These values are gathered from the members' own records, and the series may have further members that aren't given here. A pair of members is compared in the methods that have both. The methods disagree on it if two put it in opposite orders, each by more than any stated margin, and it's otherwise too close to tell if one is within that margin. Signs are counted likewise. A percentage is null where the mean size is within the margin. Agreement between methods doesn't show that they're right.", "quantities": [{"quantity": "F 1s binding energy from the Fermi level, in eV", "methods_and_checks": ["Plane-wave PAW DFT in VASP 6.6.1, as the difference of total energies with and without a core hole, corrected on a surface for the hole's periodic images. Each functional takes the same structure, which r²SCAN+rVV10 in our DFT code relaxed, mostly from a learned potential's proposal. Each element's binding energies are tied to one measured line, so the functionals' agreement on their size shows little, and it's their changes between members that test them. The runs have a frozen core, and on our test molecules r²SCAN's 2p shifts of Al, Si, P and S were on average 6 to 7% larger than all-electron PySCF's, by up to 0.6 eV, and some metals' were off by as large a share or more. A small shift whose initial- and final-state parts nearly cancel can be off by a larger one. A member with unlike atoms of an element gives the sort that its note names. Unless the quantity names an element, that atom can be of another element from one member to the next, as the one that binds comes first. Outside metals each face has its own zero, its vacuum level, so a change of binding energy between faces includes that of their potentials, and spectra wouldn't show it as it stands. Members can differ in their site and coverage, and their own records have the known errors."], "members": [{"member": "NF3", "note": "1s of F, bonded to 3 Ru of the surface; its sort is unchecked against measurements", "r²SCAN": 683.1, "RPBE": 683.14, "PBEsol": 683.28}, {"member": "ClF3", "note": "1s of F, bonded to 3 Ru of the surface; its sort is unchecked against measurements", "r²SCAN": 683.18, "RPBE": 683.21, "PBEsol": 683.34}], "agreement": {"margin": 0.1, "all methods": {"on_each_member's_sign": {"agree": 2, "disagree": 0}, "on_each_pair's_order": {"agree": 0, "disagree": 0, "too_close_to_tell": 1}}, "RPBE against r²SCAN": {"on_each_member's_sign": {"agree": 2, "disagree": 0}, "on_each_pair's_order": {"agree": 0, "disagree": 0, "too_close_to_tell": 1}, "mean_difference": 0.035, "mean_absolute_difference_as_percent_of_the_mean_size": 0.0, "mean_absolute_difference_in_changes_between_members_as_percent_of_their_mean_size": null}, "PBEsol against r²SCAN": {"on_each_member's_sign": {"agree": 2, "disagree": 0}, "on_each_pair's_order": {"agree": 0, "disagree": 0, "too_close_to_tell": 1}, "mean_difference": 0.17, "mean_absolute_difference_as_percent_of_the_mean_size": 0.0, "mean_absolute_difference_in_changes_between_members_as_percent_of_their_mean_size": null}}}, {"quantity": "shift of the named atom's line from the free molecule's, in eV", "methods_and_checks": ["Plane-wave PAW DFT in VASP 6.6.1, as the difference of total energies with and without a core hole, corrected on a surface for the hole's periodic images. Each functional takes the same structure, which r²SCAN+rVV10 in our DFT code relaxed, mostly from a learned potential's proposal. Each element's binding energies are tied to one measured line, so the functionals' agreement on their size shows little, and it's their changes between members that test them. The runs have a frozen core, and on our test molecules r²SCAN's 2p shifts of Al, Si, P and S were on average 6 to 7% larger than all-electron PySCF's, by up to 0.6 eV, and some metals' were off by as large a share or more. A small shift whose initial- and final-state parts nearly cancel can be off by a larger one. A member with unlike atoms of an element gives the sort that its note names. Unless the quantity names an element, that atom can be of another element from one member to the next, as the one that binds comes first. Outside metals each face has its own zero, its vacuum level, so a change of binding energy between faces includes that of their potentials, and spectra wouldn't show it as it stands. Members can differ in their site and coverage, and their own records have the known errors."], "members": [{"member": "NF3", "note": "1s of F, bonded to 3 Ru of the surface; counted from free NF3's F bonded to N; its sort is unchecked against measurements", "r²SCAN": -6.65, "RPBE": -6.58, "PBEsol": -6.32}, {"member": "ClF3", "note": "2p3/2 of Cl, bonded to 3 Ru of the surface; counted from free ClF3's Cl bonded to 3 F; its sort is unchecked against measurements", "r²SCAN": -8.88, "RPBE": -8.67, "PBEsol": -8.4}], "agreement": {"margin": 0.1, "all methods": {"on_each_member's_sign": {"agree": 2, "disagree": 0}, "on_each_pair's_order": {"agree": 1, "disagree": 0}}, "RPBE against r²SCAN": {"on_each_member's_sign": {"agree": 2, "disagree": 0}, "on_each_pair's_order": {"agree": 1, "disagree": 0}, "mean_difference": 0.14, "mean_absolute_difference_as_percent_of_the_mean_size": 1.8, "mean_absolute_difference_in_changes_between_members_as_percent_of_their_mean_size": 6.3}, "PBEsol against r²SCAN": {"on_each_member's_sign": {"agree": 2, "disagree": 0}, "on_each_pair's_order": {"agree": 1, "disagree": 0}, "mean_difference": 0.405, "mean_absolute_difference_as_percent_of_the_mean_size": 5.2, "mean_absolute_difference_in_changes_between_members_as_percent_of_their_mean_size": 6.7}}}, {"quantity": "shift from the substrate's own line, of a surface atom that the species has changed, in eV", "methods_and_checks": ["Plane-wave PAW DFT in VASP 6.6.1, as the difference of total energies with and without a core hole, corrected on a surface for the hole's periodic images. Each functional takes the same structure, which r²SCAN+rVV10 in our DFT code relaxed, mostly from a learned potential's proposal. Each element's binding energies are tied to one measured line, so the functionals' agreement on their size shows little, and it's their changes between members that test them. The runs have a frozen core, and on our test molecules r²SCAN's 2p shifts of Al, Si, P and S were on average 6 to 7% larger than all-electron PySCF's, by up to 0.6 eV, and some metals' were off by as large a share or more. A small shift whose initial- and final-state parts nearly cancel can be off by a larger one. A member with unlike atoms of an element gives the sort that its note names. Unless the quantity names an element, that atom can be of another element from one member to the next, as the one that binds comes first. Outside metals each face has its own zero, its vacuum level, so a change of binding energy between faces includes that of their potentials, and spectra wouldn't show it as it stands. Members can differ in their site and coverage, and their own records have the known errors."], "members": [{"member": "NF3", "note": "3d5/2 of surface Ru bonded to 9 Ru, and to N of the species; its sort is unchecked against measurements", "r²SCAN": 1.04, "RPBE": 0.91, "PBEsol": 0.88}, {"member": "ClF3", "note": "3d5/2 of surface Ru bonded to 9 Ru, and to F of the species; its sort is unchecked against measurements", "r²SCAN": -0.27, "RPBE": -0.26, "PBEsol": -0.23}], "agreement": {"margin": 0.1, "all methods": {"on_each_member's_sign": {"agree": 2, "disagree": 0}, "on_each_pair's_order": {"agree": 1, "disagree": 0}}, "RPBE against r²SCAN": {"on_each_member's_sign": {"agree": 2, "disagree": 0}, "on_each_pair's_order": {"agree": 1, "disagree": 0}, "mean_difference": -0.06, "mean_absolute_difference_as_percent_of_the_mean_size": 10.7, "mean_absolute_difference_in_changes_between_members_as_percent_of_their_mean_size": 10.7}, "PBEsol against r²SCAN": {"on_each_member's_sign": {"agree": 2, "disagree": 0}, "on_each_pair's_order": {"agree": 1, "disagree": 0}, "mean_difference": -0.06, "mean_absolute_difference_as_percent_of_the_mean_size": 15.3, "mean_absolute_difference_in_changes_between_members_as_percent_of_their_mean_size": 15.3}}}]}